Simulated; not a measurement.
{"formula": "BaLaCuTe3", "space_group": "Cmcm", "property": "relaxed structure and formation energy", "method": {"name": "r²SCAN+rVV10", "program": "dft", "known_error": "On compounds with a large volume per atom in our tests, it missed measured formation enthalpies by 0.06 eV per atom and volumes by 1.7% on average. Its competing phases and elements may have used any of our builds. Put on one zero, their energies agreed within 0.13 meV per atom in nine of ten, but about one magnetic run in fifty ended in another state."}, "notes": ["A learned potential took the relaxation's first steps, and DFT finished it. No distortion of lower symmetry was looked for, except any that an order of spins or orbitals brings, so the crystal may be unstable against one.", "The values with spin–orbit coupling rest on a further run, with no atom moved. All the others leave it out.", "The hull is built from a list of measured and predicted phases of these elements, in the same method. Most of those were relaxed by a learned potential and then loosely by DFT, which in a few left the potential's cell as it was.", "In our tests the cohesive energies of 22 transition metals missed by 0.4 eV per atom on average, and a compound carries its elements' errors in proportion.", "A label such as Te1 counts that element's sites, in the structure's order.", "The formation energy is relative to bcc Ba, double hcp La, fcc Cu and trigonal Te.", "r²SCAN+rVV10 puts Cu's and Ag's filled d levels too high, so such a compound's gap is typically 0.6 to 1.1 eV too narrow, and can close.", "With spin–orbit coupling a gap in r²SCAN+rVV10 is usually too narrow, so it needn't be nearer the real one than the gap without."], "structure": {"cell": {"a": 4.524, "b": 14.792, "c": 11.868}, "sites": [["Ba", "4c", 0, 0.2527, 0.25], ["La", "4a", 0, 0, 0], ["Cu", "4c", 0, 0.5336, 0.25], ["Te", "4c", 0, 0.9303, 0.25], ["Te", "8f", 0, 0.3582, 0.5721]], "relaxed_in": "r²SCAN+rVV10", "before_relaxation": {"source": "a calculated one from the Open Quantum Materials Database", "space_group": "Cmcm", "cell": {"a": 4.543, "b": 15.048, "c": 11.874}, "sites": [["Ba", "4c", 0, 0.2522, 0.25], ["La", "4a", 0, 0, 0], ["Cu", "4c", 0, 0.533, 0.25], ["Te", "4c", 0, 0.929, 0.25], ["Te", "8f", 0, 0.3595, 0.5705]]}}, "values": {"formation_energy_eV_per_atom": -1.526, "energy_above_hull_meV_per_atom": 0, "cohesive_energy_eV_per_atom": 4.54, "band_gap_eV": 1.0, "gap_is_direct": false, "least_direct_gap_eV": 1.28, "density_g_per_cm3": 6.04, "volume_Å3_per_atom": 33.09, "magnetic_order": "none", "formation_energy_with_spin_orbit_eV_per_atom": -1.52, "band_gap_with_spin_orbit_eV": 0.83, "least_direct_gap_with_spin_orbit_eV": 1.14, "dimensions_of_bonding": 3, "is_polar": false, "nearest_neighbours_Å": {"Cu–Te": 2.65, "La–Te": 3.14, "Ba–Te": 3.47}, "neighbours": {"Ba": "8 Te (2 at 3.47, 4 at 3.50 and 2 at 4.13 Å) and 2 Cu at 3.95 Å [1 more Te at 4.77 Å]", "La": "6 Te (2 at 3.14 and 4 at 3.20 Å) [LaTe₆ octahedron]", "Cu": "4 Te (2 at 2.65 and 2 at 2.73 Å) [CuTe₄ tetrahedron, angles 106 to 112°]", "Te1": "2 Cu at 2.73 Å (112° apart), 2 La at 3.14 Å and 2 Ba at 3.47 Å", "Te2": "1 Cu at 2.65 Å, 2 La at 3.20 Å and 3 Ba (2 at 3.50 and 1 at 4.13 Å)"}, "shortest_distances_of_other_pairs_Å": {"La–Cu": 3.76}, "lowest_mixture_of_other_formulas": [{"formula": "LaTe2", "space_group": "P4bm", "share_of_atoms": 0.5, "formation_energy_eV_per_atom": -1.642, "structure_is_from": "the Materials Project"}, {"formula": "BaTe", "space_group": "Fm-3m", "share_of_atoms": 0.333, "formation_energy_eV_per_atom": -2.114, "structure_is_from": "the Materials Project"}, {"formula": "Cu", "share_of_atoms": 0.167}], "energy_above_that_mixture_meV_per_atom": -1}, "measured": ["Measured at an unlisted temperature, in space group Pnma: a = 11.786 Å, b = 4.513 Å and c = 14.710 Å (Yang and Ibers, Journal of Solid State Chemistry 147, 366, 1999; COD 1522269). The relaxed volume is 1.5% larger. The relaxed crystal is more symmetric than the measured one: its cell's shape differs by strains of up to 0.2%, and its atoms are displaced by up to 0.23 Å. The measured crystal has twice as many atoms in its primitive cell.", "Measured on BaLaCuTe3 (Pnma): volume 32.60 Å³/atom (diffraction)."], "notes_on_the_results": {"notes": ["Through its 8 Te, Ba shares faces with 2 Ba, edges with 4 Ba, 6 La and 3 Cu, and corners with 4 La and 4 Cu. Through its 6 Te, La shares edges with 6 Ba, 2 La and 4 Cu, and corners with 4 Ba and 2 La (La–Te–La 142°). Through its 4 Te, Cu shares edges with 3 Ba and 4 La, and corners with 4 Ba and 2 Cu (Cu–Te–Cu 112°).", "Another structure of this formula, a measured one (COD 1522269) in space group Pnma, lies 1 meV per atom below the crystal, which counts as a tie, and has nearly the same volume.", "The relaxed crystal is itself among the listed phases, one built by analogy with a form of BaPrCuTe₃.", "No moments survive from a start with parallel spins.", "The band gap is indirect, from Γ to the zone-boundary point k = (0, 1, 0). The least direct gap lies at the zone-boundary point k = (0, 1, 0). Here k is in the reciprocal axes of the conventional cell."]}, "run_times": {"relaxation_and_ground_state": ["The learned potential PET-MAD, first guess at the structure, which DFT may not use (12 atoms): 19 s on 4 vCPUs (AMD EPYC).", "r²SCAN+rVV10 single point, 3 runs (12 atoms): from 20 s (48 k-points) to 25 s (24 k-points, spin-polarised) on 4 vCPUs (AMD EPYC), summing to 68 s.", "r²SCAN+rVV10 relaxation (12 atoms, 24 k-points, 5 steps): 25 s on 4 vCPUs (AMD EPYC).", "r²SCAN+rVV10 relaxation (12 atoms, 81 k-points, 2 steps): 10 s on 16 vCPUs (AMD EPYC).", "r²SCAN+rVV10 single point with band energies, 2 runs (12 atoms, 81 k-points): 16 s (bands at 82 k-points) and 17 s (bands at 15 k-points) on 16 vCPUs (AMD EPYC).", "r²SCAN+rVV10+SOC single point with band energies, 2 runs (12 atoms, 48 k-points): 20 s (bands at 11 k-points) and 33 s (with a search for the band edges over many further k-points) on 16 vCPUs (AMD EPYC).", "Together these used 33 vCPU-minutes."]}}